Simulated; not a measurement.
{"material": "A free film of monoclinic (P2₁/c) Hf0.5Zr0.5O2 with (011) faces, 8 layers of cations thick, at its crystal's own lattice, with 1 × (HCl taken up) on each face of the cell", "series": ["A free film of monoclinic (P2₁/c) Hf0.5Zr0.5O2 with (011) faces, 8 layers of cations thick, at its crystal's own lattice, with both faces ended alike. What changes is the ending.", "A free film of a compound in the phase monoclinic (P2₁/c) with (011) faces, 8 layers of cations thick, at its crystal's own lattice, with 1 × (HCl taken up) on each face of the cell. What changes is the compound.", "A free film of monoclinic (P2₁/c) Hf0.5Zr0.5O2 with (011) faces, 8 layers of cations thick, at its crystal's own lattice, with n × (HCl taken up) on each face of the cell. What changes is the number n.", "A free film of Hf0.5Zr0.5O2 with faces that come from the fluorite cube's {110}, 8 layers of cations thick, at its crystal's own lattice, with 1 × (HCl taken up) on each face of the cell. What changes is the phase and its face."], "method": "Plane-wave PAW DFT in VASP 6.6.1, with static nuclei and a 600 eV cutoff, on a neutral periodic film of Zr8Hf8O32Cl2H2 with 14 Å of vacuum and a dipole correction. It was cut from the crystal's r²SCAN+rVV10 structure (indexed on a cell of 5.107, 5.209 and 5.268 Å at 90.0°, 99.2° and 90.0°), with a face of 5.107 × 7.409 Å at 83.5°. Hf and Zr fill alternate planes, which cross the film. Energies are on a 3×1 k-mesh that is shifted off Γ. Levels are on a 2×2 one with Γ, which can miss a band's edge, and so are HSE06's energies, as differences from r²SCAN+rVV10's. One-shot HSE06 is HSE06's energy and levels on r²SCAN+rVV10's orbitals, without self-consistency. There is no vibrational energy, substrate or electrode. The learned potential PET-MAD, with an electrostatic term of ours, relaxed 846 arrangements of a face on 1 cut of the crystal, with the inside held, and then 33 whole films. With its steps, r²SCAN+rVV10 relaxed 2 structures, and this is the lowest that keeps the phase. The others ended +0.25 eV from it. No larger cell was searched, and no other phase unless the film fell into it. Every atom was free, with no symmetry. The other functionals' values are single points on that structure and on its crystal's. By our own marks, a film keeps its phase if at most a twentieth of its middle layers' bonds break, as few are new, and as vectors they lie within 0.42 Å of the crystal's on average. A bond that moves by over 1.2 Å counts as broken.", "known_errors": ["We have no measured energy for this sort of ending.", "The crystals' ionisation energies in HSE06, one-shot or self-consistent, against 9 from photoemission on oxides and GaN: 7% off on average (our mark is 10%), and 3 are too large in size; the changes between them are 71% off (mark 50%), and 24 of 27 go the right way. This missed our marks.", "A search with twice the effort, from another seed, found a lower form, by over 0.02 J/m², in 3 of 34 films with an ending or moved ions that keep their phase. The largest gain was 0.09 J/m², or 8% of their mean surface energy.", "The records give the forms so found, but a film with no such start may have missed as much.", "With hydrogen on the faces, the levels depend on which of several nearly tied arrangements is lowest. In 33 of our first 94 watered films with several forms, those within 0.1 eV of each other differed by over 0.5 eV in the vacuum's step, and by up to 1.9 eV, or 30% of an ionisation energy.", "In PBEsol, Quantum ESPRESSO's energies for each area differ from VASP's by 1.1% on average, in 82 of our bare films.", "On average over the 306 of our bare Hf0.5Zr0.5O2 films that had both, one-shot HSE06 differs from self-consistent HSE06 by 0.2% in the energy for each area, +0.05 eV (+0.6%) in the ionisation energy and +0.13 eV (+2.4%) in the gap."], "thickness_at_the_crystal's_density_nm": 1.47, "r²SCAN+rVV10_phase": "Of the 78 bonds that its middle has as cut, it has broken 0, and it has made 0 new. As vectors they lie 0.08 Å from the crystal's. The coordination there is 6.7. So it keeps its phase.", "energies": {"about": "The film's energy over that of its crystal and the gases, for the area of its two faces, so it's their mean. The cell takes up 2 HCl, as free molecules at 0 K.", "surface_energy_J_per_m2": {"r²SCAN+rVV10": 0.667, "r²SCAN": 0.503, "PBEsol": 0.48, "LDA": 0.563, "one-shot HSE06": 0.415, "spread_as_percent_of_the_main_value": 38}, "the_compound's_usual_phase": "monoclinic (P2₁/c)", "the_film's_energy_over_that_phase's_crystal_and_the_gases_meV_per_cation": {"r²SCAN+rVV10": 195.5, "r²SCAN": 147.6, "PBEsol": 140.9, "LDA": 165.2, "one-shot HSE06": 121.8}, "coverage": "2.66 × (HCl taken up) per nm²", "energy_of_the_change_from_the_bare_film_eV": {"for": "each (HCl taken up)", "r²SCAN+rVV10": -2.866, "r²SCAN": -2.729, "PBEsol": -2.531, "LDA": -2.801, "one-shot HSE06": -2.655, "methods_agree_on_the_sign": "yes"}}, "r²SCAN+rVV10_stress": {"about": "The film's stress beyond its crystal's, as the mean of its two faces. It's positive where a face would shrink, and x is along the cell's first axis.", "surface_stress_N_per_m": {"xx": -1.74, "yy": 1.77, "xy": 0.13}}, "levels_eV": {"the_top's_vacuum_over_the_bottom's": {"r²SCAN+rVV10": -0.09, "r²SCAN": -0.09, "PBEsol": -0.08, "LDA": -0.09}, "about_the_edges": "Against the vacuum beside each face. The film's own edges are its last filled and first empty levels, wherever in the film they lie. The crystal's edges are those of the bulk, placed by the mean potential at the middle layers' cations, so they leave out surface states and confinement.", "the_film's_own_edges": {"r²SCAN+rVV10": {"top": {"ionisation_energy": 7.95, "electron_affinity": 3.57}, "bottom": {"ionisation_energy": 8.04, "electron_affinity": 3.66}, "gap": 4.38}, "one-shot HSE06": {"top": {"ionisation_energy": 8.69, "electron_affinity": 3.11}, "bottom": {"ionisation_energy": 8.78, "electron_affinity": 3.2}, "gap": 5.58}}, "the_crystal's_edges": {"r²SCAN+rVV10": {"top": {"ionisation_energy": 7.94, "electron_affinity": 3.67}, "bottom": {"ionisation_energy": 8.03, "electron_affinity": 3.77}, "gap": 4.27}, "one-shot HSE06": {"top": {"ionisation_energy": 8.67, "electron_affinity": 3.23}, "bottom": {"ionisation_energy": 8.76, "electron_affinity": 3.32}, "gap": 5.45}}, "change_in_the_crystal's_ionisation_energy_from_the_bare_film_as_the_faces'_mean": {"r²SCAN+rVV10": 1.68, "one-shot HSE06": 1.68, "methods_agree_on_the_sign": "yes"}}, "r²SCAN+rVV10_structure": {"about": "Coordinations are Hoppe's effective ones, with their weighted bond lengths. An anion's charge is Bader's, with its hydrogens'. A face's anions are those down to 1.2 Å under its outer layer of cations.", "space_group_within_0.05_A": "P1", "its_cut_leaves_two_like_faces": true, "the_crystal": {"coordination": 6.7, "bond_A": 2.134, "bader_charge_e": 2.66, "anions": ["4 O on 3 cations at 2.09 Å, -1.31 e", "4 O on 4 cations at 2.20 Å, -1.36 e"]}, "layers_of_cations_from_the_top": {"coordination": [5.9, 6.7, 6.8, 6.7, 6.7, 6.8, 6.7, 5.8], "bond_A": [2.137, 2.131, 2.13, 2.131, 2.131, 2.131, 2.132, 2.137], "bader_charge_e": [2.63, 2.66, 2.66, 2.66, 2.66, 2.66, 2.66, 2.63]}, "spacings_between_them_A": [1.414, 2.2, 1.521, 2.163, 1.519, 2.203, 1.415], "their_changes_from_the_crystal's_percent": [-8.1, 2.7, -1.1, 1.0, -1.2, 2.8, -8.0], "each_face's_anions_and_any_foreign_ones_inside": {"top": ["1 Cl on 1 cation at 2.38 Å, -0.68 e", "4 O on 3 cations at 2.10 Å, -1.31 e", "1 OH on 2 cations at 2.17 Å, -0.68 e"], "bottom": ["1 Cl on 1 cation at 2.40 Å, -0.68 e", "4 O on 3 cations at 2.10 Å, -1.31 e", "1 OH on 2 cations at 2.19 Å, -0.67 e"]}, "cell_A": [[5.107, 0.0, 0.0], [0.842, 7.361, 0.0], [0.0, 0.0, 31.3]], "fractional_positions": {"Cl": "0.4708 0.8940 0.7768; 0.4548 0.6215 0.2232", "H": "0.2345 0.5839 0.7422; 0.6747 0.9267 0.2583", "O": "0.2606 0.5000 0.7186; 0.8459 0.1211 0.7074; 0.7639 0.6346 0.7025; 0.3872 0.1582 0.6831; 0.2728 0.8336 0.6758; 0.9164 0.3636 0.6480; 0.8123 0.8784 0.6444; 0.4286 0.4749 0.6398; 0.3264 0.0102 0.5977; 0.9517 0.6199 0.5931; 0.8486 0.1425 0.5873; 0.4890 0.6616 0.5624; 0.3586 0.3397 0.5570; 0.9928 0.8666 0.5316; 0.8928 0.3861 0.5272; 0.5134 0.9929 0.5210; 0.4098 0.5167 0.4796; 0.0350 0.1242 0.4751; 0.9338 0.6479 0.4696; 0.5739 0.1680 0.4443; 0.4430 0.8457 0.4389; 0.0786 0.3724 0.4140; 0.9768 0.8893 0.4091; 0.5977 0.5002 0.4028; 0.4973 0.0354 0.3614; 0.1151 0.6313 0.3575; 0.0093 0.1506 0.3537; 0.6593 0.6736 0.3246; 0.5418 0.3502 0.3186; 0.1633 0.8807 0.2991; 0.0814 0.3880 0.2944; 0.6558 0.0125 0.2816", "Hf": "0.5992 0.9126 0.7039; 0.0709 0.6232 0.6590; 0.6790 0.4177 0.5886; 0.1595 0.1285 0.5404; 0.7621 0.9233 0.4713; 0.2426 0.6340 0.4222; 0.8481 0.4276 0.3522; 0.3116 0.1409 0.3075", "Zr": "0.6170 0.3705 0.6948; 0.0796 0.0844 0.6493; 0.6837 0.8774 0.5791; 0.1658 0.5880 0.5302; 0.7671 0.3832 0.4611; 0.2484 0.0933 0.4131; 0.8563 0.8873 0.3423; 0.3277 0.5963 0.2967"}}, "run_times": ["a crystal's r²SCAN+rVV10 relaxation in VASP, with steps from PET-MAD (12 atoms): 255 s on 16 vCPUs (AMD EPYC).", "a search of the faces with the learned potential PET-MAD, 5 runs (48 to 52 atoms): 185 to 599 s each on 16 vCPUs (AMD EPYC, Intel Xeon).", "a film's r²SCAN+rVV10 relaxation in VASP, with steps from PET-MAD, 3 runs (48 to 52 atoms): 394 to 741 s each on 16 vCPUs (AMD EPYC, Intel Xeon).", "relaxations with the learned potential PET-MAD, 3 runs (48 to 52 atoms): 29 to 33 s each on 8 vCPUs (AMD EPYC, Intel Xeon).", "a film's single points in VASP, in r²SCAN+rVV10, r²SCAN, PBEsol and the LDA, with Bader's charges by critic2, 2 runs (48 to 52 atoms): 848 to 1,063 s each on 16 vCPUs (AMD EPYC).", "a film's one-shot HSE06 single point in VASP, after one in r²SCAN+rVV10, 2 runs (48 to 52 atoms): 749 to 958 s each on 16 vCPUs (AMD EPYC).", "a crystal's single points in VASP, in r²SCAN+rVV10, r²SCAN, PBEsol and the LDA, with Bader's charges by critic2 (12 atoms): 194 s on 8 vCPUs (Intel Xeon).", "a crystal's one-shot HSE06 single point in VASP, after one in r²SCAN+rVV10, 2 runs (12 atoms): 210 to 284 s each on 8 vCPUs (AMD EPYC).", "a crystal's single points in VASP, in r²SCAN+rVV10, r²SCAN, PBEsol and the LDA, with Bader's charges by critic2 (12 atoms): 322 s on 16 vCPUs (AMD EPYC).", "a film's HSE06 single point in VASP, after one in r²SCAN+rVV10 (48 atoms): 6,863 s on 32 vCPUs (AMD EPYC).", "a crystal's HSE06 single point in VASP, after one in r²SCAN+rVV10 (12 atoms): 754 s on 32 vCPUs (Intel Xeon).", "a molecule's r²SCAN+rVV10 relaxation in VASP, and its single points in the other functionals (2 atoms): 239 s on 16 vCPUs (AMD EPYC)."]}